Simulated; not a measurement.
{"formula": "Sr2IrO4", "space_group": "I4/mmm", "property": "phonon spectrum", "method": {"name": "harmonic phonons by finite displacements in r²SCAN", "program": "Our DFT code for the forces and phonopy 4.13 for the interpolation, with our own scripts for the force constants and sums", "known_error": "In our tests of r²SCAN, 11 of 136 crystals with a measured structure had an imaginary mode, and in 7 crystals whose lowest mode was at 20i to 73i cm⁻¹, VASP's lay within 9 cm⁻¹ of it."}, "notes": ["The force constants are from frozen waves at 10 distinct wavevectors, on a superlattice that is at least 11 Å across.", "The electrons are smeared by 0.15 eV, which weakens any anomaly that comes from the Fermi surface.", "The zone's boundary is listed only where a wave doubles the cell.", "The k-points can move a metal's low modes far: in our tests a denser mesh raised one by half in one metal, and made a large imaginary one real in another.", "The spectrum is that of this magnetic state, and weak moments that the real metal lacks could hide an instability.", "The dispersion's lines are in the reciprocal axes of the conventional cell, and run from Γ up to the wave that doubles the primitive cell. A point with * is interpolated, which is least sure for the lowest branches, and can make a real mode imaginary.", "A negative frequency is an imaginary one.", "Wavevectors q are in the reciprocal axes of the conventional cell.", "The values leave out spin–orbit coupling.", "The remaining notes are on the crystal's structure and ground state.", "A real form can lie above another if it is made at high pressure or temperature. DFT can also misrank two forms, as r²SCAN puts rutile above anatase, and hcp Co above bcc.", "Without a U, r²SCAN can turn an insulating oxide or halide with moments into a metal.", "The magnetic orders were compared without spin–orbit coupling, which is strong on Ir, and can change which is lowest.", "r²SCAN can give a metal moments that are too large, or that the real one lacks, and can choose the wrong order."], "caution": "Some of these results are doubtful; see the notes after them.", "structure": {"cell": {"a": 3.913, "c": 12.656}, "sites": [["Sr", "4e", 0, 0, 0.354], ["Ir", "2a", 0, 0, 0], ["O", "4c", 0, 0.5, 0], ["O", "4e", 0, 0, 0.1626]], "relaxed_in": "r²SCAN", "starting_structure": "a calculated one from the Materials Project"}, "values": {"has_imaginary_modes": true, "most_imaginary_frequency_cm-1": -171, "most_imaginary_at": "q = (1/2, 1/2, 1/2)", "highest_frequency_cm-1": 840, "optical_frequencies_at_gamma_cm-1": [107, 107, 108, 108, 161, 169, 175, 175, 203, 220, 220, 221, 280, 280, 483, 583, 682, 682], "frequencies_at_zone_boundary_cm-1": {"q = (1/2, 1/2, 0)": [-171, -132, -112, 116, 122, 136, 137, 147, 166, 185, 214, 231, 264, 280, 299, 318, 341, 504, 537, 764, 840], "q = (1/2, 0, 1/2)": [-105, 43, 94, 113, 121, 128, 130, 132, 160, 172, 185, 209, 225, 234, 301, 330, 354, 520, 548, 683, 827], "q = (0, 0, 1)": [62, 62, 87, 87, 112, 112, 116, 150, 154, 160, 178, 178, 194, 194, 263, 294, 294, 544, 585, 682, 682]}, "dispersion_cm-1": {"(ζ, 0, 0)": {"ζ = 0": [0, 0, 0, 107, 107, 108, 108, 161, 169, 175, 175, 203, 220, 220, 221, 280, 280, 483, 583, 682, 682], "ζ = 1/4*": [37, 46, 98, 103, 109, 116, 121, 126, 150, 174, 189, 195, 208, 224, 290, 293, 322, 491, 571, 681, 761], "ζ = 1/2": [-105, 43, 95, 114, 119, 126, 131, 134, 162, 163, 198, 205, 225, 233, 301, 325, 360, 517, 549, 683, 827], "ζ = 3/4*": [46, 67, 89, 104, 106, 115, 135, 142, 154, 157, 177, 196, 202, 211, 296, 299, 327, 540, 559, 681, 762], "ζ = 1": [62, 62, 87, 87, 112, 112, 116, 150, 154, 160, 178, 178, 194, 194, 263, 294, 294, 544, 585, 682, 682]}, "(ζ, ζ, 0)": {"ζ = 0": [0, 0, 0, 107, 107, 108, 108, 161, 169, 175, 175, 203, 220, 220, 221, 280, 280, 483, 583, 682, 682], "ζ = 1/8*": [28, 41, 82, 105, 111, 112, 115, 140, 153, 164, 184, 188, 204, 241, 262, 282, 309, 487, 577, 703, 709], "ζ = 1/4": [-45, 45, 67, 96, 106, 111, 124, 135, 151, 153, 185, 207, 221, 272, 284, 291, 348, 495, 562, 752, 758], "ζ = 3/8*": [-144, -102, -85, 110, 115, 126, 130, 144, 169, 185, 196, 220, 260, 276, 292, 307, 351, 501, 545, 766, 816], "ζ = 1/2": [-171, -132, -112, 116, 122, 136, 137, 147, 166, 185, 214, 231, 264, 280, 299, 318, 341, 504, 537, 764, 840]}, "(0, 0, ζ)": {"ζ = 0": [0, 0, 0, 107, 107, 108, 108, 161, 169, 175, 175, 203, 220, 220, 221, 280, 280, 483, 583, 682, 682], "ζ = 1/4*": [19, 19, 39, 105, 105, 109, 109, 161, 168, 175, 175, 190, 216, 216, 237, 283, 283, 492, 583, 682, 682], "ζ = 1/2": [37, 37, 74, 100, 100, 111, 111, 161, 161, 176, 176, 176, 207, 207, 254, 288, 288, 514, 584, 682, 682], "ζ = 3/4*": [53, 53, 92, 92, 102, 112, 112, 152, 161, 164, 177, 177, 198, 198, 262, 293, 293, 535, 585, 682, 682], "ζ = 1": [62, 62, 87, 87, 112, 112, 116, 150, 154, 160, 178, 178, 194, 194, 263, 294, 294, 544, 585, 682, 682]}}, "density_of_states": {"bin_width_cm-1": 50, "percent_of_modes": [2, 5, 26, 14, 10, 7, 9, 1, 0, 1, 6, 3, 0, 2, 2, 3, 2], "percent_imaginary": 6.6}, "mean_frequency_cm-1": null, "zero_point_energy_meV_per_atom": null, "vibrational_entropy_J_per_K_mol_atoms": null, "isochoric_heat_capacity_J_per_K_mol_atoms": null}, "measured": ["Measured on Sr2IrO4 (layered perovskite (Ruddlesden-Popper n=1), I41/acd): highest zone-centre phonon 693 cm⁻¹ (single crystal, 50 K, Raman scattering)."], "ground_state": {"method": "r²SCAN", "program": "our DFT code", "energy_above_hull_meV_per_atom": 26, "magnetic_order": "ferromagnetic", "kind_of_order_is_decided_in_this_method": false}, "notes_on_the_results": {"notes": ["The imaginary modes weren't calculated again with more k-points, although too few can make one where the bands are steep.", "There are imaginary modes at 7 of the 10 wavevectors that were calculated. The lowest calculated mode is 171i cm⁻¹ at q = (1/2, 1/2, 1/2). It has 100% of its kinetic energy on O, and moves the atoms mostly perpendicular to c. O moves furthest. So in r²SCAN the crystal would distort at 0 K, but that functional can invent such a mode in a magnetic metal. In our test it gave a stable ferromagnet (hcp Co) a mode of about 250i cm⁻¹ in two codes, where PBEsol has a real one at 266 cm⁻¹.", "The sums over the modes don't count as values, since they need every mode to be real. With every imaginary mode, which is 6.6% of all, taken as a real one of the same size, the sums over the zone give a mean frequency of 263 cm⁻¹, a zero-point energy of 49.0 meV per atom, and at 298 K an entropy of 28.0 and a heat capacity of 21.1 J/(K·mol of atoms). The lowest gap in the spectrum runs from 360 to 483 cm⁻¹.", "It's calculated as a metal, without LO–TO splitting, so if the real crystal has a gap, the top of each band of modes may be too low.", "The forces are those of its calculated ferromagnetic order at 0 K.", "The remaining notes are on the crystal's structure and ground state.", "Another structure of this formula, a measured one (COD 1521812) in space group I4_1/acd, lies 19 meV per atom below the crystal.", "The magnetic order is undecided, since the lowest states are too close to rank with confidence.", "Spin–orbit coupling takes the ground state's density of states at the Fermi level from 0.30 to 0.36 per eV per atom.", "Spin–orbit coupling takes the ground state's largest spin moment from 0.42 to 0.13 μB."]}, "run_times": {"this_property": ["Our DFT code, r²SCAN single point (7 atoms, 1,024 k-points, spin-polarised): 24 s on 4 vCPUs (AMD EPYC).", "Our DFT code, r²SCAN single point, 48 runs (spin-polarised): from 26 s (7 atoms, 1,024 k-points) to 4.1 min (28 atoms, 256 k-points) on 16 vCPUs (AMD EPYC), summing to 89 min.", "phonopy, phonon spectrum and thermal properties from given force constants (7 atoms): 2 s on 4 vCPUs (AMD EPYC).", "phonopy, phonon density of states from given force constants (7 atoms): 2 s on 4 vCPUs (AMD EPYC).", "phonopy, phonon dispersion from given force constants (7 atoms): 3 s on 4 vCPUs (AMD EPYC).", "Together these used 24 vCPU-hours."]}}